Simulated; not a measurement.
{"formula": "Ga2HfF6", "space_group": "P-3m1", "property": "band gap under pressure", "method": {"name": "r²SCAN+rVV10, from cells of slightly less and more volume with the shape and atoms relaxed, at 0 K", "program": "dft", "known_error": "In our tests of r²SCAN on nine mostly stiff crystals without moments, the gap's dE/d ln V was on average 1.0 eV from the measured one and its dE/dP 7 meV per GPa, though a soft crystal's error per GPa can be many times that."}, "notes": ["Its molecules, chains or layers are only weakly bound to one another, so the modulus, and any slope per GPa, is rough.", "The slopes leave out spin–orbit coupling, which can change them.", "The remaining notes are on the crystal's structure and ground state.", "The gap of a halide in r²SCAN+rVV10 is typically 25 to 35% too narrow, by our tests."], "caution": "Some of these results are doubtful; see the notes after them.", "structure": {"cell": {"a": 5.555, "c": 6.119}, "sites": [["Ga", "2d", "1/3", "2/3", 0.4191], ["Hf", "1a", 0, 0, 0], ["F", "6i", 0.1687, 0.8313, 0.1905]], "relaxed_in": "r²SCAN+rVV10", "starting_structure": "a calculated one from the Alexandria database"}, "values": {"gap_slope_with_pressure_meV_per_GPa": null, "gap_slope_with_log_volume_eV": null, "least_direct_gap_slope_with_log_volume_eV": null, "hydrostatic_bulk_modulus_GPa": 17.5}, "ground_state": {"method": "r²SCAN+rVV10", "program": "dft", "energy_above_hull_meV_per_atom": 177, "band_gap_eV": 2.09, "band_gap_with_spin_orbit_eV": 2.09, "magnetic_order": "none"}, "notes_on_the_results": {"notes": ["With 2% less and more volume (steps of 0.02 in ln V), and the shape and atoms relaxed, the pressure changes by +0.38 and −0.32 GPa, which is a bulk modulus of 17.5 GPa. Each 1% of volume changes a by 0.14% and c by 0.72%.", "The r²SCAN+rVV10 gap changes by −21 meV when squeezed and by +39 meV when stretched. Those make no single slope. The squeezed side alone gives a dE/d ln V of 1.04 eV and the stretched side 1.94, and neither counts as a result.", "The least direct gap changes by −34 meV when squeezed and by +52 meV when stretched. Those make no single slope. The squeezed side alone gives a dE/d ln V of 1.70 eV and the stretched side 2.61, and neither counts as a result.", "A small strain leads to a lower energy, so the structure may be unstable, and these results are for it with its symmetry kept."]}, "run_times": {"this_property": ["r²SCAN+rVV10 relaxation in a fixed cell, 7 runs (9 atoms, 288 k-points): from 5 s (1 step) to 9 s (5 steps) on 16 vCPUs (AMD EPYC), summing to 49 s.", "r²SCAN+rVV10 single point with band energies, 3 runs (9 atoms, 4×4×4 k-mesh, bands at 46 k-points): 9 to 10 s each on 4 vCPUs (AMD EPYC), summing to 28 s.", "Together these used 15 vCPU-minutes."]}}